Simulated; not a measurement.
{"formula": "MnZn4", "space_group": "C2/m", "property": "magnetic ground state among collinear orders", "method": {"name": "r²SCAN", "program": "dft", "known_error": "On metals of V to Ni other than oxides and halides in our tests, it told rightly whether a magnet has a net moment or is an antiferromagnet in 82 of 96, made strong magnets' net moments 14% too large on average, and gave moments to 13 of 22 that have no magnetic order. Its competing phases and elements may have used any of our builds. Put on one zero, their energies agreed within 0.13 meV per atom in nine of ten, but about one magnetic run in fifty ended in another state."}, "notes": ["The moments are spins alone, and a site's is that within a sphere whose radius is about 0.4 of its atom's shortest bond.", "A label such as Zn2 counts that element's sites, in the structure's order.", "Plain r²SCAN's moments in the antiferromagnetic metals that we tested were about right where the measured ones are large, but 1 to 2 μB too high where those are about 2 μB or less. Plain r²SCAN also gives moments, small or large, to many metals that have no magnetic order."], "caution": "Some of these results are doubtful; see the notes after them.", "values": {"magnetic_order": "antiferromagnetic", "kind_of_order_is_decided_in_this_method": true, "net_moment_μB_per_formula_unit": 0.0, "site_moments_μB": {"Mn": [3.72, -3.72], "Zn2": [0.03, -0.03]}, "list_of_orders": [{"order": "spins opposed in all of the Mn–Mn pairs at 3.90 Å, half at 4.67 Å and none at 6.01 Å", "energy_meV_per_magnetic_atom": -59}, {"order": "the ground state's order (spins opposed in none of the Mn–Mn pairs at 3.90 Å, half at 4.67 Å and all at 6.01 Å)", "energy_meV_per_magnetic_atom": -52}, {"order": "spins opposed in none of the Mn–Mn pairs at 3.90 Å, all at 4.67 Å and none at 6.01 Å", "energy_meV_per_magnetic_atom": -12.1}, {"order": "parallel spins", "energy_meV_per_magnetic_atom": 0}]}, "structure": {"cell": {"a": 8.1, "b": 3.941, "c": 5.862, "beta": 131.09}, "sites": [["Mn", "2a", 0, 0, 0], ["Zn", "4i", 0.2017, 0, 0.6094], ["Zn", "4i", 0.4088, 0, 0.2068]], "relaxed_in": "r²SCAN", "starting_structure": "a calculated one from the Alexandria database"}, "ground_state": {"method": "r²SCAN", "program": "dft", "energy_above_hull_meV_per_atom": 42}, "notes_on_the_results": {"notes": ["By their coarse meshes of k-points, the list's energies can be several meV off.", "The crystal's relaxation began in space group I4/m with 5 atoms in the primitive cell, and didn't keep that symmetry.", "Spins are parallel out to 4.50 Å, and opposed in all of the Mn–Mn pairs at 4.84 Å and in all at 5.86 Å. The spins form alternating (001) layers, 4.4 Å apart.", "This is the lowest state found from six collinear starts. The list's distances and energies, per Mn, are from rougher runs with fewer k-points, on the structure relaxed from parallel spins. With the two compared states relaxed and with the full k-points, this state lies 93 meV per Mn below parallel spins. The order that is lowest in the list was relaxed too, and ended clearly higher. The list leaves out further states, from +18.7 up."]}}